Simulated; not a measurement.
{"formula": "In12Ga4Ir2O15", "space_group": "Pnn2", "property": "orbital make-up of the electronic states", "method": {"name": "r²SCAN, with Löwdin's projections of the states", "program": "our DFT code", "known_error": "In our tests on 61 crystals, our DFT code and VASP agreed within 0.05 eV on a centre and 1 point on a share nine times in ten, but another choice of orbitals often changes a share by 10 to 60% of itself, and typically moves a centre by 0.1 eV, or by 0.3 for an early metal's d and 0.7 for a metal's p."}, "notes": ["Our DFT code projects the states on free atoms' orbitals, made orthogonal by Löwdin's method, and our own script averages over energy, so counts and shares are approximate.", "A shell's centre is the mean energy of the middle 80% of its filled states, over all its element's atoms, and its marks are the means around their 10% and 90% points. Its count includes its share of the bonds, so a formally empty shell has one too.", "What a shell has below the lowest energy that is counted, as in the 2s bands of N, O and F, is left out, so its count can be short.", "Energies are from the valence-band top, and states are counted down to −12 eV, or −17 for In 5s and Ga 4s. A shell may have gaps between its marks, so its centre is a mean and needn't be a level. Weight in a distant band can pull a mark far out, and the centre too.", "The shares of the highest filled and the lowest empty state are means over any states that are degenerate with them. Those within 0.3 eV can differ, since a flatter band nearby can outweigh that state.", "The rest of the states lies in shells that aren't named, such as most elements' outer s, or in no orbital, as between the atoms. Most metals' empty p shells aren't projected on, so their neighbours' counts and shares take in part of that weight.", "These states are calculated without spin–orbit coupling, which would split In 5p and Ir 5d.", "The remaining notes are on the crystal's structure and ground state.", "The gap of an oxide of Zn, Cd, In or tetravalent Sn in r²SCAN is often half the real one."], "structure": {"cell": {"a": 6.834, "b": 19.623, "c": 7.488}, "sites": [["In", "2a", 0, 0, 0], ["In", "2b", 0, 0.5, 0.4584], ["In", "4c", 0.0248, 0.1341, 0.2451], ["In", "4c", 0.0246, 0.3783, 0.7654], ["In", "4c", 0.0363, 0.1264, 0.7491], ["In", "4c", 0.0424, 0.3684, 0.2227], ["In", "4c", 0.2329, 0.7569, 0.9957], ["Ga", "4c", 0.224, 0.751, 0.4931], ["Ga", "4c", 0.2434, 0.5142, 1.0191], ["Ir", "4c", 0.2315, 0.8922, 0.9971], ["O", "2a", 0, 0, 0.5779], ["O", "4c", 0.0042, 0.8108, 0.5001], ["O", "4c", 0.0421, 0.3011, 0.9892], ["O", "4c", 0.1126, 0.4349, 0.9991], ["O", "4c", 0.2037, 0.5647, 0.2314], ["O", "4c", 0.2222, 0.7046, 0.2784], ["O", "4c", 0.2295, 0.7049, 0.7072], ["O", "4c", 0.2451, 0.5716, 0.8237]], "relaxed_in": "r²SCAN", "starting_structure": "a calculated one from the Materials Project"}, "values": {"filled_shells": {"In 5s": {"electrons_per_atom": 0.9, "centre_eV": -4.49, "lower_mark_eV": -7.1, "upper_mark_eV": -0.7}, "In 5p": {"electrons_per_atom": 1.2, "centre_eV": -3.04, "lower_mark_eV": -6.1, "upper_mark_eV": -0.3}, "Ga 4s": {"electrons_per_atom": 0.5, "centre_eV": -6.57, "lower_mark_eV": -8.0, "upper_mark_eV": -4.4}, "Ga 4p": {"electrons_per_atom": 0.8, "centre_eV": -4.42, "lower_mark_eV": -6.4, "upper_mark_eV": -2.6}, "Ir 5d": {"electrons_per_atom": 8.1, "centre_eV": -1.8, "lower_mark_eV": -3.1, "upper_mark_eV": -0.9}, "O 2p": {"electrons_per_atom": 4.9, "centre_eV": -3.49, "lower_mark_eV": -6.2, "upper_mark_eV": -1.5}}, "shares_within_0.3_eV_of_the_valence_band_top_percent": {"In 5p": 38, "O 2p": 27, "In 5s": 18, "Ir 5d": 13, "the rest": 4}, "shares_within_0.3_eV_of_the_conduction_band_bottom_percent": {"In 5s": 27, "In 5p": 23, "Ga 4s": 12, "O 2p": 8, "Ir 5d": 4, "Ga 4p": 1, "the rest": 25}, "shares_of_the_highest_filled_state_percent": {"In 5p": 50, "O 2p": 25, "In 5s": 16, "Ir 5d": 5, "the rest": 4}, "shares_of_the_lowest_empty_state_percent": {"In 5s": 26, "In 5p": 22, "Ga 4s": 15, "O 2p": 6, "Ir 5d": 2, "the rest": 30}}, "ground_state": {"method": "r²SCAN", "program": "our DFT code", "energy_above_hull_meV_per_atom": 0, "magnetic_order": "none"}, "run_times": {"this_property": ["Our DFT code, r²SCAN single point with density of states (66 atoms, 48 k-points, 192-point k-mesh for the density of states): 14 min on 16 vCPUs (AMD EPYC)."]}}